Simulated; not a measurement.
{"formula": "Cs5AuBr4", "space_group": "I4/mmm", "property": "effective masses", "method": {"name": "r²SCAN+rVV10 without spin–orbit coupling or phonons, as the bare bands' conductivity masses, averaged over each edge's carriers at 300 K", "program": "The DFT code and BoltzTraP2 26.3.1", "known_error": "In our tests against HSE06 with spin–orbit coupling, r²SCAN's mean masses were 8% off for the electrons of 12 semiconductors and 13% off for the holes of nine, which were mostly too light."}, "notes": ["A carrier's mass is the harmonic mean over directions.", "The distance to the next band is the least at one k-point, among the states within 0.1 eV of the edge.", "Spin–orbit coupling on its heavy atoms can change the masses markedly.", "Values are capped at 50 mₑ. A heavier mass is only rough, and the interpolation's noise can make it far too light.", "Coordinates of k are in the reciprocal axes of the conventional cell.", "The remaining notes are on the crystal's structure and ground state.", "In our tests on compounds of Rh, Ir, Pd, Pt or Au with oxygen or a halogen, the gap in r²SCAN+rVV10 was typically 30 to 50% narrower than HSE06's, which may itself be too wide."], "values": {"electron_mass_mₑ": 0.51, "electron_masses_by_direction_mₑ": {"in the ab plane": 0.34, "along c": "over 50"}, "electron_density_of_states_mass_mₑ": 1.4, "effective_density_of_conduction_states_at_300_K_per_cm3": 4.2e+19, "conduction_bottom_at": "zone-boundary point k = (0.5, 0, 0.5)", "distance_to_the_next_conduction_band_eV": 0.85, "hole_mass_mₑ": 1.0, "hole_masses_by_direction_mₑ": {"in the ab plane": 0.67, "along c": "over 50"}, "hole_density_of_states_mass_mₑ": 2.2, "effective_density_of_valence_states_at_300_K_per_cm3": 8.3e+19, "valence_top_at": "zone-boundary point k = (0.5, 0, 0.5)", "distance_to_the_next_valence_band_eV": 1.06}, "structure": {"cell": {"a": 5.096, "c": 36.034}, "sites": [["Cs", "2a", 0, 0, 0], ["Cs", "4e", 0, 0, 0.1999], ["Cs", "4e", 0, 0, 0.4004], ["Au", "2b", 0, 0, 0.5], ["Br", "4e", 0, 0, 0.0998], ["Br", "4e", 0, 0, 0.3002]], "relaxed_in": "r²SCAN+rVV10", "starting_structure": "a calculated one from the Alexandria database"}, "ground_state": {"method": "r²SCAN+rVV10", "program": "dft", "energy_above_hull_meV_per_atom": 56, "magnetic_order": "none"}, "notes_on_the_results": {"notes": ["Electrons, whose edge lies at the zone-boundary point k = (0.5, 0, 0.5): 0.34 mₑ in the ab plane and over 68000 along c, with a harmonic mean of 0.51. Their density-of-states mass, with all bands and valleys, is 1.41 mₑ. At the edge's own wavevector, the next band lies 0.94 eV higher. Among the states within 0.1 eV of the edge, that vertical distance falls to about 0.85 eV.", "Holes, whose edge lies at the zone-boundary point k = (0.5, 0, 0.5): 0.67 mₑ in the ab plane and 3100 along c, with a harmonic mean of 1.01. Their density-of-states mass, with all bands and valleys, is 2.23 mₑ. At the edge's own wavevector, the next band lies 1.14 eV lower. Among the states within 0.1 eV of the edge, that vertical distance falls to about 1.06 eV."]}, "run_times": {"this_property": ["r²SCAN+rVV10 single point with band energies, 2 runs (10 atoms, 25 k-points): 9 s (bands at 2 k-points) and 18 s (bands at 21 k-points) on 4 vCPUs (Intel Xeon).", "r²SCAN+rVV10 single point with band energies, 5 runs (10 atoms, 25 k-points): from 8 s (bands at 102 k-points) to 32 s (bands at 320 k-points) on 16 vCPUs (Intel Xeon), summing to 86 s.", "BoltzTraP2, band interpolation and Boltzmann transport (10 atoms, 2 bands, 255 irreducible k-points): 4 s on 4 vCPUs (AMD EPYC).", "Together these used 25 vCPU-minutes."]}}